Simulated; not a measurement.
{"formula": "TaV2Sb", "space_group": "Ama2", "property": "magnetic ground state among collinear orders", "method": {"name": "r²SCAN", "program": "dft", "known_error": "On metals of V to Ni other than oxides and halides in our tests, it told rightly whether a magnet has a net moment or is an antiferromagnet in 82 of 96, made strong magnets' net moments 14% too large on average, and gave moments to 13 of 22 that have no magnetic order. Its competing phases and elements may have used any of our builds. Put on one zero, their energies agreed within 0.13 meV per atom in nine of ten, but about one magnetic run in fifty ended in another state."}, "notes": ["The moments are spins alone, and a site's is that within a sphere whose radius is about 0.4 of its atom's shortest bond.", "A label such as V1 counts that element's sites, in the structure's order.", "The values with spin–orbit coupling rest on a further run, with no atom moved and the spins started along c. All the others leave it out.", "Plain r²SCAN's moments in the antiferromagnetic metals that we tested were about right where the measured ones are large, but 1 to 2 μB too high where those are about 2 μB or less. Plain r²SCAN also gives moments, small or large, to many metals that have no magnetic order."], "caution": "Some of these results are doubtful; see the notes after them.", "values": {"magnetic_order": "antiferromagnetic", "kind_of_order_is_decided_in_this_method": false, "net_moment_μB_per_formula_unit": 0.0, "site_moments_μB": {"V1": [0.35, -0.35]}, "with_spin_orbit": {"sizes_of_spin_moments_μB": {"V": {"from": 0.0, "to": 0.25}}}, "without_it_on_the_same_k_points": {"sizes_of_spin_moments_μB": {"V": {"from": 0.0, "to": 0.22}}}, "list_of_orders": [{"order": "the ground state's order (spins opposed in all of the V1–V1 pairs at 2.51 Å)", "energy_meV_per_magnetic_atom": -0.2}, {"order": "no moments", "energy_meV_per_magnetic_atom": 0}]}, "structure": {"cell": {"a": 5.017, "b": 7.118, "c": 7.189}, "sites": [["Ta", "4b", 0.25, 0.1227, 0], ["V", "4a", 0, 0, 0.3627], ["V", "4b", 0.25, 0.3694, 0.2542], ["Sb", "4b", 0.25, 0.2354, 0.6214]], "relaxed_in": "r²SCAN", "starting_structure": "a calculated one from the Open Quantum Materials Database"}, "ground_state": {"method": "r²SCAN", "program": "dft", "energy_above_hull_meV_per_atom": 35}, "notes_on_the_results": {"notes": ["By their coarse meshes of k-points, the list's energies can be several meV off.", "The magnetic order is undecided, since the lowest states are too close to rank with confidence. The values are for one of them. Spins are opposed in all of the V1–V1 pairs at 2.51 Å. The spins form alternating (100) layers, 2.5 Å apart. DFT often gives a metal weak moments that the real one lacks, so this one's may not be real.", "This is the lowest state found from nine collinear starts. The list's distances and energies, per magnetic atom, are from rougher runs with fewer k-points, on the structure relaxed from parallel spins. With the full k-points, and relaxed only where that promised a gain, this state lies 0.5 meV per magnetic atom below the state without moments. Relaxing this order promised next to no gain, so its structure is the one to which the parallel start relaxed. The atoms that count as magnetic here are half of the V."]}}